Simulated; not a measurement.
{"film": "amorphous In–Zn oxide (In:Zn = 1:5)", "defect": "one added H", "method": "Plane-wave PAW DFT in VASP 6.6.1, with the potentials In_d, Ga_d_GW, Zn, O and H, at 450 eV, in a periodic amorphous cell of about 72 metal atoms, made self-consistent at the one k-point (¼, ¼, ¼). Each run begins with a rough one in PBEsol, which in a charged cell gives a BRMIX warning, as it starts from neutral atoms. Every run is a single point at a structure that r²SCAN relaxed in our DFT code, in a cell that a learned potential had quenched. A defect's structure is a minimum from a search about one site. It needn't be the lowest there, nor its charge the stable one. The cell has one defect for about 100 O, and a uniform background cancels any charge. Its O are matched to the perfect film's by the least movement, which also names any vacant site, and a distance from the defect is from the nearest of that site and its H. r²SCAN and LAK are meta-GGAs, and HSE06 is a screened hybrid. A quadrupole coupling, as NMR sees it, is C_Q = eQV_zz/h, where V_zz is the largest principal value in size of the electric field gradient at the nucleus, with the atoms at rest and no spin. η is that tensor's asymmetry, from 0 to 1, and near 1 the sign of C_Q means little. Q is 2.85783 for ²H, −25.58 for ¹⁷O, 772 for ¹¹⁵In, 107 for ⁷¹Ga and 122 for ⁶⁷Zn, in mb (Pyykkö, Mol. Phys. 116, 1328, 2018), the last good to 8%. The cores are frozen, so their polarisation is left out. The atoms described are any H, any hydroxyl's O, the nearest metal to any H on metal and, where electrons are trapped, the nearby metal or pair of metals whose spheres gain most s electrons in r²SCAN. Beside an H, those must also match the metals that hold the electrons in our DFT code. If that leaves no O or no metal, the most changed one is added, which is that within 4 Å whose 1s level the defect moves most, up or down. In, Ga and Zn count as bonded to O within 2.65, 2.35 and 2.5 Å, and to H within 2.45, 2.2 and 2.25, and H to O within 1.3.", "film's_making": "The film is modelled by 6 cubic, periodic and stoichiometric cells of 150 atoms, with no surface and no hydrogen of their own. A learned potential cooled each from a melt, at 30 K/ps from 1,900 to 700 K, at no pressure. Most compositions were cooled more slowly, but those like this one then tend to crystallise. 2 more of this film's cells were dropped for beginning to crystallise. r²SCAN relaxed the cells to zero pressure, though a cube keeps a shear stress of about 1 GPa, and aged them: it put a vacancy (neutral, and +2) or a proton at each O, or a hydride beside each metal atom, relaxed, undid that and relaxed again, and kept any form that was over 0.04 eV lower with no O–O or metal–metal bond. A wider search can still find lower ones. A sputtered or ALD film isn't made so, and its structure may differ.", "known_errors": "Against PySCF's r²SCAN with all electrons in 11 small molecules, the gradients at In, Ga and Zn were on average 10 to 12% too small with the usual potentials, and 2 to 4% with semicore ones, which free the next s and p shells. With either they were about 4% too small at O, and 3% too large at H. In four cells of amorphous InGaZnO₄, semicore potentials raised In's by 10%, Ga's by 9% and Zn's by 4%. No value here is corrected for that. In five defects' cells with the usual potentials, a cutoff of 600 eV or four k-points moved an element's in r²SCAN by under 1% on average. No larger cell was tried, and no second code has repeated a film.", "lab_check": "Against seven measured couplings of Zn, Ga and O in crystalline oxides and hydroxides, r²SCAN's median miss was 20%, which misses our bar of 15%, LAK's 20% and HSE06's 18%. r²SCAN's were 20 to 26% too small at three Ga, 43% at the one Zn, and up to 17% too large at three O. With semicore potentials, which we tried afterwards, its median miss was 18%. We found none at In or H, or in a film.", "series": "Quadrupole couplings: added H atoms in amorphous In–Zn oxide (In:Zn = 1:5)", "cell": {"name": "cell 5, site 147", "atoms_with_no_defect": "In12 Zn60 O78", "side_Å": 12.18, "film's_density_g/cm³": 5.92}, "charge": "+1", "hydrogen_is": "a hydroxyl", "atoms_within_4_Å_of_the_defect_or_described_below,_by_their_numbers_in_this_cell,_xyz_in_Å": "H 150: 0.00 0.00 0.00; O 147: -0.50 -0.84 -0.25; O 85: 0.87 1.30 0.22; Zn 70: -0.93 2.13 -0.34; Zn 57: -1.07 -0.40 -2.15; In 3: 1.24 -2.15 0.37; In 11: -1.86 -1.41 1.43; O 112: -1.11 1.54 -2.14; O 120: 0.12 -1.87 2.16; Zn 38: 0.46 2.08 1.96; In 0: 2.57 0.95 -0.95; O 123: 2.65 -1.27 -0.87; O 146: -1.49 2.42 1.55; O 86: 0.40 -1.19 -3.14; O 105: -3.35 -0.07 0.92; Zn 65: 0.07 -0.56 3.61; O 82: 1.04 1.11 3.44; O 141: 0.61 -3.58 -1.06; O 77: -3.04 -0.64 -2.16; Zn 26: 2.77 0.79 2.47; O 115: 1.84 2.81 -2.02; O 143: -1.90 -0.22 3.43; O 91: -2.42 -3.10 0.16; O 80: 3.81 0.77 0.76", "nuclei": [{"nucleus": "²H of atom 150", "is": "a hydroxyl's H", "neighbours_(and_how_many_O_each_metal_has)": "nearest O at 1.011 and 1.58 Å; its O has Zn at 2.03 Å (4 O), In at 2.24 Å (6 O), In at 2.26 Å (5 O)", "C_Q_MHz": {"r²SCAN": 0.166, "LAK": 0.163, "HSE06": 0.166}, "η": {"r²SCAN": 0.06, "LAK": 0.07, "HSE06": 0.06}}, {"nucleus": "¹⁷O of atom 147", "is": "a hydroxyl's O", "neighbours_(and_how_many_O_each_metal_has)": "Zn at 2.03 Å (4 O), In at 2.24 Å (6 O), In at 2.26 Å (5 O); H at 1.011 Å", "from_the_defect_Å": 1.01, "in_the_perfect_film": "Zn at 2.00 Å (4 O), Zn at 2.11 Å (4 O), In at 2.15 Å (6 O), In at 2.21 Å (5 O)", "moved_from_there_Å": 0.21, "in_the_perfect_film_in_r²SCAN": {"C_Q_MHz": 2.25, "η": 0.41}, "C_Q_MHz": {"r²SCAN": -3.63, "LAK": -3.99, "HSE06": -3.62}, "η": {"r²SCAN": 0.25, "LAK": 0.18, "HSE06": 0.27}}, {"nucleus": "⁶⁷Zn of atom 70", "is": "the most changed metal within 4 Å", "neighbours": "O at 1.90, 1.99, 2.03 and 2.06 Å; nearest metal Zn at 2.68 Å", "from_the_defect_Å": 2.35, "in_the_perfect_film": "O at 1.94, 2.00, 2.01 and 2.11 Å; nearest metal Zn at 2.69 Å", "moved_from_there_Å": 0.75, "in_the_perfect_film_in_r²SCAN": {"C_Q_MHz": -18.9, "η": 0.57}, "C_Q_MHz": {"r²SCAN": -25.4, "LAK": -25.8, "HSE06": -26.7}, "η": {"r²SCAN": 0.48, "LAK": 0.49, "HSE06": 0.46}}], "other_atoms_within_4_Å": {"columns": "the atom (and its neighbours), its distance from the defect in Å, C_Q in MHz in the perfect film in r²SCAN, the same here in r²SCAN, LAK and HSE06, and η here in r²SCAN", "rows": ["O 85 (InZn2, was In2Zn2) 1.58 -2.86 -3.20 -2.99 -3.40 0.53", "Zn 57 (4 O) 2.43 -14.3 -17.3 -17.7 -18.0 0.51", "In 3 (5 O) 2.51 -180 -177 -176 -190 0.42", "In 11 (6 O) 2.74 -184 -235 -234 -251 0.58", "O 112 (InZn3) 2.86 1.94 1.86 1.81 1.93 0.53", "O 120 (In2Zn2) 2.86 4.24 4.50 4.17 4.73 0.14", "Zn 38 (4 O) 2.90 -26.2 -20.3 -20.6 -21.2 0.63", "In 0 (5 O) 2.91 335 282 279 298 0.62", "O 123 (In2Zn2) 3.06 3.75 3.97 3.79 4.16 0.45", "O 146 (InZn4) 3.24 2.44 -2.81 -2.73 -2.82 0.95", "O 86 (Zn4) 3.38 -1.75 -1.71 -1.63 -1.76 0.52", "O 105 (In2Zn) 3.48 4.36 4.70 4.35 4.98 0.50", "Zn 65 (4 O) 3.65 12.3 13.1 13.3 13.3 0.46", "O 82 (Zn4) 3.76 -1.80 -1.88 -1.82 -1.96 0.40", "O 141 (In3Zn) 3.78 2.30 2.49 2.32 2.66 0.71", "O 77 (Zn4) 3.78 1.95 1.94 1.91 2.00 0.17", "Zn 26 (4 O) 3.79 34.0 33.3 34.2 33.6 0.30", "O 115 (In2Zn2) 3.92 -1.63 -1.76 -1.64 -1.81 0.69", "O 143 (In2Zn3) 3.92 1.08 0.97 -0.93 1.06 0.95", "O 91 (In2Zn2) 3.94 2.24 2.34 2.20 2.48 0.14", "O 80 (InZn3) 3.96 1.96 2.34 2.23 2.42 0.47"]}, "run_times": ["r²SCAN ground state, with core levels and field gradients, in VASP, 2 runs (150 to 151 atoms): 337 to 380 s each on 16 vCPUs (Intel Xeon).", "LAK ground state, with core levels and field gradients, in VASP (151 atoms): 688 s on 16 vCPUs (AMD EPYC).", "HSE06 ground state, with core levels and field gradients, in VASP (151 atoms): 1,908 s on 16 vCPUs (Intel Xeon)."]}